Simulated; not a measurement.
{"formula": "Sr2TiO4", "space_group": "I4/mmm", "property": "point defect", "of": {"defect": "interstitial Sr"}, "method": {"name": "r²SCAN supercell at one k-point, searched from several starting structures in PBEsol, relaxed in VASP, given its energies by single points in our DFT code, corrected for its size, and set against HSE06's band edges", "program": "VASP 6.6.1 for the supercells' structures, with our DFT code for their energies, our DFT code for the band edges and the permittivity, and pydefect 0.10.1 for the correction", "known_error": "This sort of defect wasn't checked systematically, but donors' levels deeper than 0.1 eV were 0.4 eV from measured ones on average, and anion vacancies' 0.6 eV; formation energies were 0.5 eV off for Schottky and Frenkel pairs, nearly all in halides, and a like calculation of neutral oxygen vacancies was 0.8 eV off. All those tests but the oxygen vacancies' had VASP's energies for the supercells, and not our DFT code's. The cells weren't relaxed again in our DFT code, which would usually change the energies only slightly."}, "notes": ["Charges from +2 to 0 were calculated, in a supercell of 63 atoms whose images lie 10.4 Å apart. There, at one mean-value k-point, away from Γ, VASP relaxed six defect structures with PBEsol, and then, with r²SCAN, the best at each charge that the defect held. A relaxation stops, often at its first step in the second functional, once it is predicted to gain under 4 meV more in the first or 8 meV in the second, and that gain is counted. One that runs out of steps may have up to 50 meV left. The size correction (after Kumagai and Oba) uses a static permittivity of 19 to 80 by axis.", "Only its likeliest places were calculated, so a lower one may have been missed. Only the nearest neighbours are listed, so longer bonds may be left out. In such a compound of Ti, HSE06's gap may be too wide as well as too narrow, and the levels' depths err with it. The edges' error also passes into the formation energies of charged states, and of those with a shallow or localised carrier.", "The remaining notes are on the crystal's structure and ground state.", "The gap in r²SCAN is typically 20 to 30% too narrow, by our tests."], "caution": "Some of these results are doubtful; see the notes after them.", "values": {"host_band_gap_eV": 3.52, "stable_charges": [2, 1, 0], "further_charges_may_be_stable": true, "transition_levels": [{"charges": "+2/+1", "above_valence_band_eV": 3.5, "below_conduction_band_eV": 0.02, "kind": "shallow donor"}, {"charges": "+1/0", "above_valence_band_eV": 3.52, "below_conduction_band_eV": 0.0, "kind": "shallow donor"}], "formation_energy_with_fermi_level_at_valence_band_top_eV": {"+2": -3.13, "+1": 0.37, "0": 3.89}, "formation_energy_with_fermi_level_in_mid_gap_eV": 0.39, "growth_for_these_energies": {"favours_the_defect": "most", "chemical_potentials_from_elements_at_0_K_eV": {"Sr": -0.26}, "in_equilibrium_with": ["solid SrO from the Materials Project", "solid Ti₃O from the Materials Project"]}, "opposite_growth": {"chemical_potentials_from_elements_at_0_K_eV": {"Sr": -5.0}, "in_equilibrium_with": ["O₂ gas at 1000 K and 1 bar", "solid Sr₃Ti₂O₇ from the Materials Project"], "adds_to_formation_energy_eV": 4.74}}, "structure": {"cell": {"a": 3.889, "c": 12.584}, "sites": [["Sr", "4e", 0, 0, 0.3547], ["Ti", "2a", 0, 0, 0], ["O", "4c", 0, 0.5, 0], ["O", "4e", 0, 0, 0.1579]], "relaxed_in": "r²SCAN", "starting_structure": "a measured one from the Crystallography Open Database"}, "ground_state": {"method": "r²SCAN", "program": "our DFT code", "energy_above_hull_meV_per_atom": 0, "magnetic_order": "none"}, "notes_on_the_results": {"notes": ["Aligned by the mean electrostatic potential, HSE06's valence-band top lies 0.70 eV below r²SCAN's, and its conduction-band bottom 0.41 eV above r²SCAN's, whose gap is 2.41 eV with the supercell's settings. Unless it is said below, a deep level stays put while those edges move, so its depth changes by that edge's shift.", "The formation energies and levels are from single points in our DFT code with r²SCAN, at the same k-point, on the structures that VASP relaxed: the perfect cell's and the defect's at a charge of +2. The elements' energies are our DFT code's too, as the chemical potentials are. The structures, the spins, the orbitals that decide which states count and the band masses are VASP's. So are r²SCAN's own gap and band edges above.", "The level (+2/+1) is shallow: no deeper state of its electron was found by a search that began in PBEsol, and a hydrogen-like model with a calculated band mass of 0.66 free-electron masses binds it by roughly 0.015 eV. The level (+1/0) is shallow: no deeper state of its electron was found by a search that began in PBEsol, and a hydrogen-like model with a calculated band mass of 0.66 free-electron masses binds it by under 0.01 eV.", "At a charge of +2, it has 6 O at 2.38 to 2.85 Å and 4 Sr at 2.75 Å.", "From its element at 0 K, whatever else that would form, it costs 0.26 eV less.", "No run was made at a negative charge, since the search stops where PBEsol shows no level of the defect's own for more electrons, so such a state isn't ruled out.", "O₂ is taken as no richer than at 1000 K and 1 bar, and all else is at 0 K. With the Fermi level less than 1.57 eV above the valence-band top its energy is below zero, so it would form until it had pushed the Fermi level back.", "The remaining notes are on the crystal's structure and ground state.", "Learned potentials relaxed some other structures of this formula and put them higher, and DFT didn't calculate them, so one may still be lower."]}, "run_times": {"this_property": ["Our DFT code, r²SCAN single point, 3 runs: from 4 s (7 atoms, 100 k-points) to 41 s (63 atoms, 1 k-point) on 4 vCPUs (Intel Xeon), summing to 65 s.", "Our DFT code, HSE06 single point with band energies (7 atoms, 147 k-points, bands at 4 k-points): 29 s on 16 vCPUs (AMD EPYC).", "Our DFT code, r²SCAN single point with band energies (7 atoms, 243 k-points, bands at 4 k-points): 5 s on 4 vCPUs (AMD EPYC).", "Our DFT code, r²SCAN DFPT Γ-point phonons, permittivity and Born charges with their ground state (7 atoms, 147 k-points, further k-points of its own for the field's response): 22 s on 4 vCPUs (Intel Xeon 6975P-C).", "pydefect, finite-size charge corrections, 7 runs: 2 to 3 s each on 4 vCPUs (AMD EPYC), summing to 17 s.", "Its runs, timed or not, include those on the perfect crystal, and any on an element, but not those behind its hull of competing phases."]}}